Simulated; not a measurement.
{"formula": "Sc4Te5Se", "space_group": "C2/m", "property": "lattice thermal conductivity", "of": {"temperature_K": 600}, "method": {"name": "the phonons' Boltzmann equation with three-phonon, four-phonon and isotope scattering but none by electrons, and wave-like tunnelling between branches, on forces from r²SCAN+rVV10", "program": "The DFT code, phono3py 4.13 and FourPhonon 1.3, with our own scripts for the force constants", "known_error": "In our test on six metals, against the lattice's part in published calculations that have the electrons' scattering, three came within 15% and three were about 2 to 4 times too high, and four carbides and nitrides that we checked for their high values were 4 to 9 times too high."}, "notes": ["The crystal is taken as perfectly ordered, and any mixing of its elements on one kind of site, as in a solid solution, would usually lower the conductivity, and greatly if their masses differ widely.", "The conductivity is a mean over directions, for the perfect lattice as it is at 0 K, whether or not that survives to this temperature.", "The force constants were fitted to the forces in 142 randomly displaced supercells, without the long-range forces of Born charges, which need a gap.", "The strongest bonds set the cubic forces' share, which says little of a loosely held atom.", "The carriers' medians are weighted by the heat that each mode carries, and that of the free path needn't be the product of the other two. These medians follow whichever modes still carry the heat, so more scattering can raise them.", "The carriers' speed along a direction is only its part that way, and the figures that name no direction are of the mean.", "Branches are counted from the lowest at each wavevector.", "The phonons' mesh has 918 wavevectors, and a listed mode's share of the heat is that of all its equivalent wavevectors together. The modes nearest Γ also stand for the longer waves that the mesh misses, so their shares, and those of the lowest frequencies, depend on the mesh.", "Tunnelling between branches is in the conductivity, and is left out of the shares of the heat and of the medians.", "An element's sites are numbered in the order in which the structure lists them.", "The heat capacity and the diffusivity too are the vibrations' alone.", "The supercells' electrons are smeared by 0.2 eV, which weakens any anomaly that comes from the Fermi surface.", "Wavevectors q are in the reciprocal axes of the conventional cell.", "The values leave out spin–orbit coupling."], "caution": "Some of these results are doubtful; see the notes after them.", "structure": {"cell": {"a": 17.683, "b": 4.023, "c": 8.208, "beta": 102.94}, "sites": [["Sc", "4i", 0.1662, 0, 0.5882], ["Sc", "4i", 0.4974, 0, 0.2512], ["Te", "2a", 0, 0, 0], ["Te", "4i", 0.335, 0, 0.6698], ["Te", "4i", 0.3349, 0, 0.1662], ["Se", "2c", 0, 0, 0.5]], "relaxed_in": "r²SCAN+rVV10", "starting_structure": "a calculated one from the Alexandria database"}, "values": {"conductivity_W_per_m_K": 1.4, "conductivity_by_axis_W_per_m_K": {"a": 1.2, "b": 2.0, "c": 0.91}, "principal_conductivities_W_per_m_K": [0.88, 1.2, 2.0], "isotopically_pure_conductivity_W_per_m_K": 1.4, "conductivity_in_100_nm_grains_W_per_m_K": 1.1, "conductivity_by_axis_within_one_100_nm_grain_W_per_m_K": {"a": 0.92, "b": 1.7, "c": 0.7}, "frequency_below_which_heat_is_carried_in_100_nm_grains_cm-1": {"50%": 48, "90%": 119}, "percent_of_heat_by_the_lowest_three_branches_in_100_nm_grains": 60, "lattice_thermal_diffusivity_mm2_per_s": 0.94, "isochoric_heat_capacity_MJ_per_m3_K": 1.44, "heat_carriers": {"median_free_path_nm": 13, "median_speed_km_per_s": 1.7, "median_lifetime_ps": 7.6, "percent_of_heat_capacity_that_carries_half_the_heat": 1.5}, "heat_carriers_along_the_best_direction": {"median_speed_km_per_s": 1.3, "median_lifetime_ps": 6.1, "percent_of_heat_capacity_that_carries_half_the_heat": 2.3}, "heat_carriers_along_the_worst_direction": {"median_speed_km_per_s": 1.3, "median_lifetime_ps": 13, "percent_of_heat_capacity_that_carries_half_the_heat": 0.3}, "frequency_below_which_heat_is_carried_cm-1": {"50%": 40, "90%": 102}, "percent_of_heat_by_frequency_cm-1": {"0 to 20": 22, "20 to 40": 29, "40 to 60": 21, "60 to 80": 15, "80 to 100": 3, "100 to 120": 3, "120 to 140": 2, "140 to 160": 1, "over 160": 5}, "percent_of_heat_by_branch": {"1": 24, "2": 24, "3": 19, "4": 6, "5": 6, "6": 3, "7 to 30": 17}, "modes_that_carry_the_most_heat": [{"branch": 2, "at": "q = (0, 1/17, 1/9)", "equivalent_wavevectors": 4, "frequency_cm-1": 15, "speed_km_per_s": 2.1, "lifetime_ps": 89, "percent_of_heat": 3.1}, {"branch": 1, "at": "q = (0, 1/17, 1/9)", "equivalent_wavevectors": 4, "frequency_cm-1": 14, "speed_km_per_s": 2.1, "lifetime_ps": 80, "percent_of_heat": 2.7}, {"branch": 2, "at": "q = (1/3, 0, 0)", "equivalent_wavevectors": 2, "frequency_cm-1": 14, "speed_km_per_s": 2.1, "lifetime_ps": 100, "percent_of_heat": 2.7}, {"branch": 1, "at": "q = (1/3, 0, 0)", "equivalent_wavevectors": 2, "frequency_cm-1": 13, "speed_km_per_s": 2.0, "lifetime_ps": 94, "percent_of_heat": 2.2}, {"branch": 3, "at": "q = (0, 1/17, 0)", "equivalent_wavevectors": 2, "frequency_cm-1": 19, "speed_km_per_s": 3.9, "lifetime_ps": 26, "percent_of_heat": 1.8}, {"branch": 1, "at": "q = (0, 0, 1/9)", "equivalent_wavevectors": 2, "frequency_cm-1": 9, "speed_km_per_s": 2.0, "lifetime_ps": 110, "percent_of_heat": 1.7}, {"branch": 1, "at": "q = (1/3, 1/17, 1/9)", "equivalent_wavevectors": 4, "frequency_cm-1": 21, "speed_km_per_s": 2.0, "lifetime_ps": 50, "percent_of_heat": 1.5}, {"branch": 3, "at": "q = (0, 0, 1/9)", "equivalent_wavevectors": 2, "frequency_cm-1": 16, "speed_km_per_s": 3.4, "lifetime_ps": 29, "percent_of_heat": 1.4}], "heat_capacity_weighted_anharmonic_linewidth_percent_of_frequency": 4.1, "that_linewidth_without_four_phonon_scattering_percent": 2.6, "cubic_forces_at_classical_thermal_displacements_percent_of_harmonic": 29, "four_phonon_percent_of_heat_carrying_phonons_scattering": 13, "tunnelling_percent_of_conductivity": 12}, "ground_state": {"method": "r²SCAN+rVV10", "program": "dft", "energy_above_hull_meV_per_atom": 90, "magnetic_order": "none"}, "notes_on_the_results": {"notes": ["The direction of the lowest principal value lies 5° from the normal to a and b.", "In r²SCAN+rVV10 the crystal has no gap, or one of under 0.1 eV. Heat that electrons carry, which is most of a good metal's, is left out, and so is their scattering of phonons. In our test, InAs, InSb and black phosphorus, whose calculated gaps are under 0.1 eV, came within 13% of their measured conductivities. Cu, TiC and θ-TaN came within 15% of the lattice's part in published calculations that have that scattering, but W was 4 times as high. Al was about 2 to 3.5 times as high as published even without it. TiN, HfN, TaC and NbC, which were checked for their high values, were 4 to 9 times as high as published lattice parts.", "The conductivity would be 15% higher without four-phonon scattering, and 1% lower in the relaxation-time approximation.", "Our own correction for the longest sound waves, which phono3py's mesh samples poorly, gives 9% of the conductivity.", "The grains' walls are taken to scatter every phonon. The conductivity in grains includes 0.16 W/(m K) of tunnelling, which was calculated again with the walls' scattering added to the modes' widths. The values by axis within one grain include tunnelling.", "Tunnelling isn't calculated again for the mean values without four-phonon scattering and with one isotope of each element, but is held at 0.16 W/(m K).", "By the fitted force constants, the lowest optical mode at Γ is 55 cm⁻¹, moving the atoms mostly along a, with 93% of its kinetic energy on Te (83% on Te1); and the lowest mode of the waves that double the cell, at q = (1, 0, 1/2), is 28 cm⁻¹, with 92% of its kinetic energy on Te (42% on Te1 and 26% on Te2). Under 40 cm⁻¹ the fit can be off by tens of cm⁻¹, and can hide a weak instability. A mode can be low because its atoms are heavy, so these shares needn't show which atom is held most loosely.", "At 600 K its phonons are strongly damped. Heat then also shifts their frequencies, which is left out, and can change the value by a third or more.", "A separate calculation of its harmonic spectrum, by frozen waves, found no imaginary mode at its own wavevectors."]}, "run_times": {"this_property": ["Drawing of randomly displaced supercells: 2 s on 4 vCPUs (AMD EPYC).", "r²SCAN+rVV10 single point, 146 runs: from 15 s (30 atoms, 18 k-points) to 1.8 min (50 atoms, 40 k-points) on 16 vCPUs, summing to 89 min.", "phono3py and FourPhonon, phonon Boltzmann transport with three-phonon scattering and randomly sampled four-phonon processes, after a fit of force constants to given forces (10 atoms, 918 three-phonon q-points): 6.0 min on 16 vCPUs (Intel Xeon).", "Together these used 25 vCPU-hours."]}}